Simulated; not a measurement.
{"formula": "C14H12ClIN2O3", "space_group": "P-1", "property": "orbital make-up of the electronic states", "method": {"name": "r²SCAN+rVV10, with Löwdin's projections of the states", "program": "our DFT code", "known_error": "In our tests on 61 crystals, our DFT code and VASP agreed within 0.05 eV on a centre and 1 point on a share nine times in ten, but another choice of orbitals often changes a share by 10 to 60% of itself, and typically moves a centre by 0.1 eV, or by 0.3 for an early metal's d and 0.7 for a metal's p."}, "notes": ["Our DFT code projects the states on free atoms' orbitals, made orthogonal by Löwdin's method, and our own script averages over energy, so counts and shares are approximate.", "A shell's centre is the mean energy of the middle 80% of its filled states, over all its element's atoms, and its marks are the means around their 10% and 90% points. Its count includes its share of the bonds, so a formally empty shell has one too.", "Energies are from the valence-band top, and states are counted down to −12 eV. A shell may have gaps between its marks, so its centre is a mean and needn't be a level. Weight in a distant band can pull a mark far out, and the centre too.", "The shares of the highest filled and the lowest empty state are means over any states that are degenerate with them. Those within 0.3 eV can differ, since a flatter band nearby can outweigh that state.", "The rest of the states lies in shells that aren't named, such as most elements' outer s, or in no orbital, as between the atoms.", "These states are calculated without spin–orbit coupling, which would split I 5p.", "The remaining notes are on the crystal's structure and ground state.", "In a crystal of molecules, the gap in r²SCAN+rVV10 was typically 35 to 45% narrower than by G₀W₀ in our tests."], "caution": "Some of these results are doubtful; see the notes after them.", "values": {"filled_shells": {"C 2p": {"electrons_per_atom": 2.7, "centre_eV": -5.09, "lower_mark_eV": -9.6, "upper_mark_eV": -1.3}, "H 1s": {"electrons_per_atom": 0.6, "centre_eV": -5.94, "lower_mark_eV": -10.1, "upper_mark_eV": -3.4}, "O 2p": {"electrons_per_atom": 4.7, "centre_eV": -3.68, "lower_mark_eV": -7.8, "upper_mark_eV": -0.9}, "N 2p": {"electrons_per_atom": 3.6, "centre_eV": -5.04, "lower_mark_eV": -9.9, "upper_mark_eV": -1.1}, "I 5p": {"electrons_per_atom": 4.9, "centre_eV": -1.66, "lower_mark_eV": -4.4, "upper_mark_eV": -0.3}, "Cl 3p": {"electrons_per_atom": 5.1, "centre_eV": -3.28, "lower_mark_eV": -6.7, "upper_mark_eV": -1.4}}, "shares_within_0.3_eV_of_the_valence_band_top_percent": {"C 2p": 42, "I 5p": 29, "N 2p": 17, "O 2p": 8, "Cl 3p": 2, "the rest": 1}, "shares_within_0.3_eV_of_the_conduction_band_bottom_percent": {"C 2p": 73, "O 2p": 11, "N 2p": 7, "Cl 3p": 2, "I 5p": 1, "H 1s": 1, "the rest": 6}, "shares_of_the_highest_filled_state_percent": {"C 2p": 50, "N 2p": 21, "I 5p": 17, "O 2p": 10, "Cl 3p": 1, "the rest": 1}, "shares_of_the_lowest_empty_state_percent": {"C 2p": 69, "N 2p": 15, "O 2p": 6, "Cl 3p": 1, "I 5p": 1, "H 1s": 1, "the rest": 7}}, "structure": {"cell": {"a": 4.385, "b": 11.393, "c": 14.548, "alpha": 79.05, "beta": 91.75, "gamma": 88.45}, "sites": [["C", "2i", 0.0197, 0.3218, 0.4688], ["C", "2i", 0.0174, 0.1228, 0.5651], ["C", "2i", 0.0268, 0.5115, 0.1584], ["C", "2i", 0.099, 0.7256, 0.8219], ["C", "2i", 0.1137, 0.2019, 0.4875], ["C", "2i", 0.1057, 0.3231, 0.1113], ["C", "2i", 0.1643, 0.839, 0.0952], ["C", "2i", 0.1718, 0.4428, 0.1014], ["C", "2i", 0.1829, 0.8355, 0.3756], ["C", "2i", 0.1764, 0.6375, 0.4704], ["C", "2i", 0.2261, 0.6533, 0.7659], ["C", "2i", 0.2358, 0.7092, 0.0955], ["C", "2i", 0.2796, 0.7155, 0.3925], ["C", "2i", 0.4886, 0.6714, 0.3275], ["H", "2i", 0.0051, 0.128, 0.9613], ["H", "2i", 0.1018, 0.3286, 0.8098], ["H", "2i", 0.1002, 0.3818, 0.4081], ["H", "2i", 0.0704, 0.8526, 0.161], ["H", "2i", 0.0969, 0.0302, 0.5784], ["H", "2i", 0.216, 0.2704, 0.0664], ["H", "2i", 0.2646, 0.8962, 0.3154], ["H", "2i", 0.2531, 0.5447, 0.4843], ["H", "2i", 0.3289, 0.4831, 0.0501], ["H", "2i", 0.37, 0.8898, 0.0813], ["H", "2i", 0.384, 0.687, 0.7119], ["H", "2i", 0.3381, 0.4733, 0.7056], ["O", "2i", 0.389, 0.2622, 0.7364], ["O", "2i", 0.4325, 0.6753, 0.0478], ["O", "2i", 0.473, 0.4461, 0.6557], ["N", "2i", 0.0537, 0.6332, 0.1526], ["N", "2i", 0.163, 0.5379, 0.7756], ["I", "2i", 0.2286, 0.9034, 0.8067], ["Cl", "2i", 0.3517, 0.1494, 0.41]], "relaxed_in": "r²SCAN+rVV10", "starting_structure": "a measured one from the Crystallography Open Database"}, "ground_state": {"method": "r²SCAN+rVV10", "program": "our DFT code", "energy_above_hull_meV_per_atom": 250, "magnetic_order": "none"}, "notes_on_the_results": {"notes": ["What a shell has below the lowest energy that is counted, as in the 2s bands of N, O and F, is left out, so its count can be short. That limit may run through a band here, so the marks and centres of H 1s may depend on it.", "The remaining notes are on the crystal's structure and ground state.", "Its volume ends 6% smaller than in the measured structure from which it began. The calculation leaves out thermal and zero-point expansion."]}, "run_times": {"this_property": ["Our DFT code, r²SCAN+rVV10 single point with density of states (66 atoms, 54 k-points, 260-point k-mesh for the density of states): 2.4 min on 16 vCPUs (AMD EPYC)."]}}